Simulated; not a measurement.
{"formula": "Ti3MoCo2", "space_group": "P4/mmm", "property": "optical response and colour of a metal", "method": {"name": "r²SCAN", "program": "dft", "known_error": "In our tests on 21 metals, its reflectance near 633 nm missed the measured one by 4 percentage points in the median, but by 19 to 28 in copper, TiN and AuAl₂, and in an earlier test by 38 in VN."}, "notes": ["The spectrum is that of independent particles, without local fields or spin–orbit coupling. The free electrons' damping isn't calculated, but taken as 0.1 eV. The transitions between bands are smeared by 0.1 eV, and their lifetimes, which would smooth peaks and dips, are left out.", "A reflectance is a flat surface's at normal incidence, and the colour is that of its mirror reflection in daylight. They and ε are means over polarisations. The film is free-standing and has that mean ε, and the sunlight is AM1.5G. The sphere is far smaller than the wavelength, and a value for a range is a mean over photon energy. The dip is the lowest clear local minimum from 390 to 750 nm, and its place is only rough.", "These are the figures of the magnetic order that is given, and can change much with that order. The plasma energy and colour can be far off if the moments are false.", "The lowest plasmon is taken as the first energy at which ε₁ rises through zero with an ε₂ under 2, or under 5 if that zero is sharp. The strongest peak of energy loss can lie far higher. Over 8 eV ε₁ often grazes zero, so the plasmon can be many eV wide, and another zero could have counted. Its energy hasn't been tested against measurement.", "The remaining notes are on the crystal's structure and ground state.", "r²SCAN puts the magnetic metals Cr, Fe and Co too low in energy beside many of their compounds, so one that has been made can seem unstable, most of all where that element is among its competing phases.", "r²SCAN can give a metal moments that are too large, or that the real one lacks, and can choose the wrong order."], "structure": {"cell": {"a": 3.062, "c": 9.047}, "sites": [["Ti", "1a", 0, 0, 0], ["Ti", "2g", 0, 0, 0.3275], ["Mo", "1d", 0.5, 0.5, 0.5], ["Co", "2h", 0.5, 0.5, 0.1575]], "relaxed_in": "r²SCAN", "starting_structure": "a calculated one from the Alexandria database"}, "values": {"unscreened_plasma_energy_of_free_electrons_eV": 3.8, "least_unscreened_plasma_energy_over_polarisations_eV": 1.61, "polarisation_of_plasmon_and_onset": "across c", "lowest_plasmon_eV": 13.96, "interband_onset_eV": null, "reflectance_percent": {"450 nm": 56, "550 nm": 54, "633 nm": 56, "650 nm": 56}, "permittivity_at_633_nm": {"ε1": 5.1, "ε2": 28}, "dip_in_reflectance": {"wavelength_nm": 550, "reflectance_percent": 54}, "interband_ε2": {"0.5 eV": 65, "0.75 eV": 60, "1 eV": 48, "1.25 eV": 32, "1.5 eV": 27, "2 eV": 27, "3 eV": 24, "5 eV": 11}, "colour_CIELAB": {"L*": 79, "a*": 1, "b*": -1, "C*": 1}, "sunlight_absorbed_by_an_opaque_piece_percent": 40, "daylight_through_a_10_nm_film_percent": 17, "width_of_hyperbolic_range_eV": 0.0, "absorption_of_a_small_sphere_in_water_um2_per_um3": {"400 to 700 nm": 9.5, "700 to 1350 nm": 4.3}, "mean_interband_ε2_from_800_to_2500_nm": 46}, "ground_state": {"method": "r²SCAN", "program": "dft", "energy_above_hull_meV_per_atom": 37, "magnetic_order": "antiferromagnetic"}, "notes_on_the_results": {"notes": ["The free electrons' plasma energy is 3.80 eV (4.5 across c and 1.6 along c). The plasmon is given for light polarised across c, where the crystal conducts best. That polarisation's ε₁ first rises through zero at 1.38 eV, but with an ε₂ of 27 that is too damped to count as a plasmon. The lowest zero that is sharp, or has little loss, is the plasmon at 13.96 eV.", "For light polarised across c, the ε₂ of the transitions between bands is already over 1 at 0.3 eV, the lowest energy that is looked at, so no onset is given. A clear window, in which it stays under 1 just above the plasmon, is looked for only where the plasmon lies under 5 eV.", "The absorption of a small sphere of it in water has no strong, clear peak between 0.5 and 5 eV, but rises to 42 μm² per μm³ by 5 eV. The sphere's plasmon needs ε₁ near −3.5 and a small ε₂.", "From 0.3 eV, the lowest energy that is looked at, to 1.02 eV, ε₁ is negative for one polarisation and positive for another, and that is the widest of several such stretches. But to count as hyperbolic it has to be larger in size than ε₂ in both, and no such range is 0.05 eV wide. Within that stretch it comes nearest at 0.42 eV, where ε is −62 + 79i across c and 57 + 75i along c."]}, "run_times": {"this_property": ["r²SCAN single point with independent-particle optics (12 atoms, 512 k-points, 128-point k-mesh for the optics, 200 bands, k·p interpolation between the k-points, spin-polarised): 93 s on 16 vCPUs (AMD EPYC)."]}}